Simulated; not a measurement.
{"subject": "Diffusion of one H adatom on Co(10-10)", "series": ["Adatoms on Co(10-10), in which the adatom changes", "H adatoms on metals' hcp (10-10) faces, in which the substrate's metal changes"], "substrate": "The cell has Co₆₄ and one adatom, in 10.06 × 8.18 Å at 90°, and is 23.1 Å high. It was cut from the hcp crystal (a = 2.516 Å in RPBE, and r²SCAN+rVV10's c/a of 1.626), with close-packed rows along x, and its lowest 24 atoms are held. In RPBE the slab's moments of over 0.3 μB are all parallel. The clean slab was relaxed in each semilocal method, also from one random shake, which found nothing lower by over 0.02 eV. No other reconstruction was tried, whatever the real face does.", "method": {"RPBE": "Plane-wave PAW in the DFT code, with a cutoff of 510 eV (the middle of a smooth one), 3 × 4 k-points shifted off Γ, Gaussian smearing of 0.15 eV extrapolated to zero, and a dipole correction. Spin is collinear, with a free moment. Each site and saddle is converged to 0.03 eV/Å on DFT's own forces, and each saddle's DFT curvature along its path is negative or nearly zero, unless a doubt says otherwise. Forces had an SCF tolerance of 1e-6 eV an atom, which is looser than the default. Each energy had the default, and the program's search for lower electronic states. In a magnetic slab that search keeps the order of the slab's moments.", "r²SCAN+rVV10": "Converged in the same way at its own lattice constant (-2.1%), with a cutoff of 510 eV. Its points began at RPBE's, and it had no search of its own for other sites or paths.", "search": "The learned potential PET-OMat-S v1.0.0, corrected to this case's 16 RPBE points, proposed the structures. From 8 unlike places it found 2 sites and traced 5 paths between sites. Exchange with the surface's atoms isn't covered. Every energy here is DFT's, but which sites a saddle joins, and the stability of each point in other directions, rest on that corrected potential.", "left_out": "The energies have no zero-point or thermal part, and no spin–orbit coupling. The cell is neutral, and the surface has no defects but those named."}, "known_errors": ["Against 87 measured barriers on flat faces, mostly of metals, r²SCAN+rVV10's median error is 26% (0.08 eV), more often too high than too low, which misses our mark of 20%. Between cases that share an adatom or a substrate and differ by over 0.1 eV, it has the right order in 169 of 186 pairs, with a mean error of 47% of the mean difference. The measurements have errors too, and those of different laboratories sometimes differ severalfold. On the 67 that all three have, the median errors are 25% in r²SCAN+rVV10, 26% in PBEsol and 19% in RPBE.", "Against 26 measured adsorption energies of metal atoms, nearly all on metals, r²SCAN+rVV10's median error is 26% (0.53 eV; always guessing the measured median gives 15%), and it binds too strongly in 21. That misses our mark of 10%.", "A harder search from other starts, begun on another potential, was made for 24 random cases of this sort. It changed none of 31 barriers by over 0.03 eV, and 2 more had a value in only one of the searches. Rearranged structures are only met by chance, and it met one over 0.1 eV below the usual search's lowest in 1 of those cases. In one its lowest site was 1.6 eV (20%) higher.", "In 15 random cases on flat metals, two more layers with a finer k-mesh and more vacuum changed barriers by a mean of 0.01 eV (2% of their mean size) and at most 0.03 eV, and adsorption energies by a mean of 0.04 eV (1% or less of their mean size) and at most 0.14 eV. In 1 case the larger cell gave no barrier. In one more the two cells' lowest sites were unlike structures, 2.8 eV apart.", "In 11 random cases on flat metals, a wider cell changed barriers by a mean of 0.01 eV (3% of their mean size) and at most 0.07 eV, and adsorption energies by a mean of 0.04 eV (1% of their mean size) and at most 0.11 eV. In one more the two cells' lowest sites were unlike structures, 1.1 eV apart."], "meanings": "An adsorption energy is from the clean slab and the free atom, and is negative where the atom binds. A barrier for hopping is the highest saddle on the lowest route that was found from the adatom's lowest site to a copy of it, less that site's energy. A structure counts as rearranged, and not as a site, if an atom of the slab has left its place, or if the adatom lies over 2 Å below where it would touch the slab from above (by covalent radii).", "energies_eV": {"barrier for hopping, in the easiest direction": {"RPBE": 0.198, "r²SCAN+rVV10": 0.228}, "adsorption energy": {"RPBE": -2.685, "r²SCAN+rVV10": -2.921}}, "rates_per_second": {"about": "At 25, 100, 250 and 400 °C, for crossing one copy of that saddle from the site that its barrier counts from, by transition-state theory with no tunnelling or recrossing. Every method takes RPBE's prefactors, which treat the adatom alone, on a held slab, as a quantum harmonic oscillator. The prefactors haven't been checked against measurements, and an error of 0.1 eV in a barrier changes a rate 49-fold at 25 °C and 5.6-fold at 400 °C.", "hopping, in the easiest direction": {"prefactor": "2.2e13, 2.1e13, 2.0e13, 1.9e13 (from vibrations of 22.2, 27.7 and 33.4 THz at the site, and 29.9 and 37.1 THz across the saddle)", "RPBE": "1.0e10, 4.4e10, 2.4e11, 6.3e11", "r²SCAN+rVV10": "3.1e9, 1.7e10, 1.2e11, 3.7e11"}}, "routes_in_RPBE": {"barrier for hopping, in the easiest direction": "Routes of this height span the whole plane. On the corrected potential one of them has 2 moves, of 1.5 and 1.5 Å, and advances by (2.5, 0.0) Å."}, "sites_and_saddles_in_RPBE": {"lowest site": {"place": "0.9 Å from a short bridge, on a row", "nearest_neighbours_A": "2 Co at 1.74, 1 Co at 1.78", "height_over_the_clean_slab's_outermost_atom_A": 0.79, "most_displaced_atom_of_the_slab": "Co, by 0.04 Å", "adatom's_Bader_charge_e": -0.34, "adatom's_Hirshfeld_moment_muB_along_the_top_layer's": 0.0, "change_in_the_work_function_eV": 0.01, "atoms_around_the_adatom_A": "H 0.00 0.00 0.00; Co 1.27 -0.92 -0.76; Co -1.27 -0.92 -0.76; Co 0.00 1.13 -1.37; Co 0.00 -0.92 -2.87; Co -2.53 1.14 -1.42; Co 2.53 1.14 -1.42; Co 0.00 -2.96 -1.42; Co -1.26 3.19 -0.79; Co 1.26 3.19 -0.79; Co -2.51 -0.92 -2.88; Co 2.52 -0.92 -2.88; Co -3.77 -0.92 -0.79; Co 3.77 -0.91 -0.79; Co -1.25 1.13 -3.58; Co 1.26 1.13 -3.58; Co -2.52 -2.95 -1.42; Co 2.52 -2.95 -1.42"}, "saddle of the hop": {"energy_over_the_lowest_site_eV": 0.198, "place": "0.9 Å from a long bridge, in the trough", "nearest_neighbours_A": "1 Co at 1.67, 1 Co at 1.69", "height_over_the_clean_slab's_outermost_atom_A": 0.76, "most_displaced_atom_of_the_slab": "Co, by 0.03 Å", "adatom's_Bader_charge_e": -0.3, "adatom's_Hirshfeld_moment_muB_along_the_top_layer's": -0.01, "change_in_the_work_function_eV": -0.01, "adatom's_rough_share_of_the_motion_along_the_path": 0.96, "atoms_around_the_adatom_A": "H 0.00 0.00 0.00; Co 0.71 0.66 -1.36; Co -0.56 -1.41 -0.76; Co -1.82 0.65 -1.37; Co 1.97 -1.39 -0.75; Co -0.56 2.73 -0.76; Co 0.71 -1.40 -2.85; Co 1.97 2.71 -0.77; Co -3.08 -1.40 -0.77; Co 3.23 0.66 -1.39; Co -1.82 -1.40 -2.86; Co -0.55 0.65 -3.56; Co 0.70 -3.44 -1.39; Co 0.71 2.69 -2.85; Co 1.96 0.65 -3.56; Co -1.82 -3.44 -1.39; Co -3.08 2.70 -0.76"}, "other site 1": {"energy_over_the_lowest_site_eV": 0.08, "place": "0.3 Å from a long bridge, in the trough", "nearest_neighbours_A": "2 Co at 1.74, 1 Co at 1.82", "height_over_the_clean_slab's_outermost_atom_A": 0.54, "most_displaced_atom_of_the_slab": "Co, by 0.03 Å", "adatom's_Bader_charge_e": -0.32, "adatom's_Hirshfeld_moment_muB_along_the_top_layer's": -0.01, "change_in_the_work_function_eV": -0.03, "atoms_around_the_adatom_A": "H 0.00 0.00 0.00; Co 1.28 -0.31 -1.14; Co -1.28 -0.31 -1.14; Co 0.00 1.74 -0.54; Co 0.00 -2.37 -0.54; Co 2.53 1.75 -0.55; Co -2.53 1.75 -0.55; Co 0.00 -0.31 -3.34; Co 1.26 1.74 -2.64; Co -1.26 1.74 -2.64; Co 2.52 -2.37 -0.55; Co -2.53 -2.37 -0.55; Co 1.26 -2.35 -2.63; Co -1.26 -2.35 -2.63; Co 3.77 -0.31 -1.17; Co -3.77 -0.31 -1.17; Co 1.25 3.78 -1.17; Co -1.25 3.78 -1.17; Co 2.51 -0.31 -3.34; Co -2.51 -0.31 -3.34"}}, "clean_surface": {"work_function_eV": {"RPBE": 4.54, "r²SCAN+rVV10": 4.82}, "top_layer's_d_band_centre_from_the_Fermi_level_eV": {"RPBE": {"Co": -1.37}}, "largest_Hirshfeld_moment_of_an_atom_muB": {"RPBE": 1.88, "r²SCAN+rVV10": 1.96}}, "free_atom": {"moment_muB": {"RPBE": 1.0, "r²SCAN+rVV10": 1.0}}, "run_times": ["r²SCAN+rVV10 relaxation of a bulk metal in the DFT code (2 atoms): 14 s on 8 vCPUs (AMD EPYC).", "r²SCAN+rVV10 relaxation of a clean slab (64 atoms): 392 s on 16 vCPUs (AMD EPYC).", "RPBE relaxation of a bulk metal in the DFT code (2 atoms): 13 s on 8 vCPUs (AMD EPYC).", "RPBE relaxation of a clean slab, 2 runs (64 atoms): 38 to 169 s each on 16 vCPUs (AMD EPYC).", "search for sites and paths on the learned potential PET-OMat-S v1.0.0 (65 atoms): 78 s on 8 vCPUs (Intel Xeon).", "RPBE single points that steer the search in the DFT code, 5 runs (65 atoms): 11 to 29 s each on one H100.", "search for sites and paths on the learned potential PET-OMat-S v1.0.0, corrected to the DFT points so far, 3 runs (65 atoms): 138 to 218 s each on 8 vCPUs (AMD EPYC).", "RPBE points that settle a minimum, and its search for lower states, in the DFT code, 2 runs (65 atoms): 42 to 53 s each on one H100.", "RPBE points that settle a saddle, and its search for lower states, in the DFT code, 3 runs (65 atoms): 40 to 45 s each on one H100.", "RPBE single point of a clean slab, with the search for lower states, in the DFT code (64 atoms): 24 s on one H100.", "RPBE states of a free atom in the DFT code (1 atoms): 10 s on 8 vCPUs (AMD EPYC).", "RPBE single points for the adatom's vibrations in the DFT code, 2 runs (65 atoms): 27 to 30 s each on one H100.", "r²SCAN+rVV10 single point of a clean slab, with the search for lower states, in the DFT code (64 atoms): 408 s on 16 vCPUs (AMD EPYC).", "r²SCAN+rVV10 states of a free atom in the DFT code (1 atoms): 43 s on 8 vCPUs (AMD EPYC).", "r²SCAN+rVV10 points that settle a minimum, and its search for lower states, in the DFT code, 2 runs (65 atoms): 33 to 44 s each on one H100.", "r²SCAN+rVV10 points that settle a saddle, and its search for lower states, in the DFT code, 2 runs (65 atoms): 55 to 59 s each on one H100."]}